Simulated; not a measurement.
{"formula": "TiIrAu", "space_group": "C2/m", "property": "orbital make-up of the electronic states", "method": {"name": "r²SCAN, with Löwdin's projections of the states", "program": "our DFT code", "known_error": "In our tests on 61 crystals, our DFT code and VASP agreed within 0.05 eV on a centre and 1 point on a share nine times in ten, but another choice of orbitals often changes a share by 10 to 60% of itself, and typically moves a centre by 0.1 eV, or by 0.3 for an early metal's d and 0.7 for a metal's p."}, "notes": ["Our DFT code projects the states on free atoms' orbitals, made orthogonal by Löwdin's method, and our own script averages over energy, so counts and shares are approximate.", "A shell's centre is the mean energy of the middle 80% of its filled states, over all its element's atoms, and its marks are the means around their 10% and 90% points. Its count includes its share of the bonds, so a formally empty shell has one too.", "Energies are from the Fermi level, and states are counted down to −12 eV, or −17 for Ti 3d. A shell may have gaps between its marks, so its centre is a mean and needn't be a level. Weight in a distant band can pull a mark far out, and the centre too.", "Densities of states are of both spins, and are converged to about 5%, except beside narrow peaks and in dips. Those at the Fermi level are averaged over about 0.1 eV, so beside a steep edge they take in its tail.", "The rest of the states lies in shells that aren't named, such as most elements' outer s, or in no orbital, as between the atoms. Most metals' empty p shells aren't projected on, so their neighbours' counts and shares take in part of that weight.", "These states are calculated without spin–orbit coupling, which would split Au 5d and Ir 5d."], "structure": {"cell": {"a": 9.579, "b": 2.95, "c": 7.245, "beta": 111.87}, "sites": [["Ti", "4i", 0.0126, 0, 0.2412], ["Ir", "4i", 0.351, 0, 0.9563], ["Au", "4i", 0.3377, 0, 0.4075]], "relaxed_in": "r²SCAN", "starting_structure": "a calculated one from the Alexandria database"}, "values": {"filled_shells": {"Ti 3d": {"electrons_per_atom": 2.9, "centre_eV": -2.57, "lower_mark_eV": -5.8, "upper_mark_eV": -0.3}, "Ir 5d": {"electrons_per_atom": 7.9, "centre_eV": -3.44, "lower_mark_eV": -5.8, "upper_mark_eV": -1.3}, "Au 5d": {"electrons_per_atom": 9.6, "centre_eV": -5.0, "lower_mark_eV": -6.5, "upper_mark_eV": -3.0}}, "states_at_the_fermi_level_per_eV_per_atom": 0.53, "mean_states_per_eV_per_atom_in_ranges_from_the_fermi_level": {"−1.5 to 0 eV": 0.62, "−0.3 to 0 eV": 0.57, "0 to 0.3 eV": 0.56, "0 to 1.5 eV": 0.79}, "shares_at_the_fermi_level_percent": {"Ti 3d": 47, "Ir 5d": 30, "Au 5d": 4, "the rest": 19}, "states_at_the_fermi_level_per_eV_per_atom_of_its_element": {"Ti 3d": 0.75, "Ir 5d": 0.48, "Au 5d": 0.061}}, "ground_state": {"method": "r²SCAN", "program": "our DFT code", "energy_above_hull_meV_per_atom": 83, "magnetic_order": "none"}, "notes_on_the_results": {"notes": ["Within 1.5 eV of the Fermi level the density of states, per eV and atom and averaged over about 0.1 eV, is highest (1.41) at the upper end of that range. Within 1.5 eV of the Fermi level it is lowest (0.37) at −0.80 eV."]}, "run_times": {"this_property": ["Our DFT code, r²SCAN single point with density of states (6 atoms, 13×13×13 k-mesh, 24×24×24 k-mesh for the density of states): 2.7 min on 16 vCPUs (Intel Xeon)."]}}